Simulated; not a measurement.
{"material": "Ag(001) on IrO₂(101) (rutile structure)", "family": "metal films on metallic oxides", "design": {"metal": "Ag(001)", "substrate": "IrO2(101)"}, "interface": "Ag(001) on IrO₂(101) (rutile structure)", "metal_structure": "fcc", "model": "A clean film on a clean face, at 0 K. It is strained to a common cell with at least six of its atoms to a layer, and never to a smaller one or a multiple of that, even where the two lattices match, so it usually meets the face at many different sites. The work of adhesion is the work to part them, or twice the metal's surface energy if that is less. The contact angle follows from it by the Young–Dupré equation.", "method": "r²SCAN+rVV10 with PAW at 450 eV, in the DFT code. The learned potential PET-MAD searched for the face's reconstruction and the film's placing, and DFT relaxed the lowest that it found, with the ceramic's lower half held and the film's outer layers rigid. There is no dipole correction. Each material's crystal and surface energy, and an insulator's band edges, were calculated once beforehand, and aren't among this design's timed runs.", "check_against_measurements": {"summary": "No measurement of wetting was found for these crystals, so the values are unchecked. On insulating oxides and halides, the same method's changes were 0.73 J/m² off, against 0.84 for predicting none.", "properties": {}}, "known_limit": "There is no Hubbard U, and no spin unless the metal is a magnet, so the oxide's metal ions at the cut face may be poorly described.", "work_of_adhesion_J_per_m2": 1.57, "work_to_part_J_per_m2": 1.57, "work_to_part_before_sides_relax_J_per_m2": 1.83, "work_to_part_by_PET_MAD_J_per_m2": 1.11, "contact_angle_degrees": 78, "metal_surface_energy_J_per_m2": 1.29, "ceramic_surface_energy_mean_of_both_faces_J_per_m2": 2.29, "first_layer_above_highest_ceramic_atom_angstrom": 1.82, "first_layer_to_nearest_ceramic_atom": {"Ag–O": {"least_angstrom": 2.18, "mean_angstrom": 2.33}, "Ag–Ir": {"least_angstrom": 2.79, "mean_angstrom": 3.03}}, "in_the_top_angstrom_of_a_cell_of_the_bare_face": "2 O and 2 Ir", "area_angstrom2": 49.0, "film_principal_strains": [0.0348, -0.0498], "angle_as_laid_between_film_shortest_in_plane_bond_and_face_shortest_repeat_degrees": 0.0, "k_mesh": [5, 3, 1], "crystals": ["IrO₂ is indexed in P42/mnm, with a = 4.473 Å, c = 3.159 Å, as DFT relaxed it. It started from the Crystallography Open Database's entry 2101854, which PET-MAD relaxed first."], "structure_relaxed_by_PET_MAD": {"cell_angstrom": [[-5.476, 0.0, 0.0], [0.0, -8.946, 0.0], [0.0, 0.0, 28.398]], "elements": ["O", "O", "O", "O", "Ir", "Ir", "Ir", "Ir", "O", "O", "O", "O", "O", "O", "O", "O", "Ir", "Ir", "Ir", "Ir", "O", "O", "O", "O", "O", "O", "O", "O", "Ir", "Ir", "Ir", "Ir", "O", "O", "O", "O", "O", "O", "O", "O", "Ir", "Ir", "Ir", "Ir", "O", "O", "O", "O", "Ag", "Ag", "Ag", "Ag", "Ag", "Ag", "Ag", "Ag", "Ag", "Ag", "Ag", "Ag", "Ag", "Ag", "Ag", "Ag", "Ag", "Ag", "Ag", "Ag", "Ag", "Ag", "Ag", "Ag"], "positions_angstrom": [[-4.79, -1.358, 5.5], [-4.79, -5.831, 5.5], [-2.052, -0.879, 5.5], [-2.052, -5.352, 5.5], [-3.577, -4.578, 6.265], [-3.577, -0.105, 6.265], [-0.839, -2.132, 6.265], [-0.839, -6.605, 6.265], [-2.476, -3.113, 7.021], [-2.476, -7.586, 7.021], [-5.214, -3.597, 7.021], [-5.214, -8.07, 7.021], [-1.123, -1.388, 8.056], [-1.123, -5.862, 8.056], [-3.861, -0.848, 8.056], [-3.861, -5.322, 8.056], [-5.468, -4.452, 8.81], [-5.468, -8.925, 8.81], [-2.73, -2.258, 8.81], [-2.73, -6.731, 8.81], [-4.339, -3.092, 9.618], [-4.339, -7.565, 9.618], [-1.601, -3.618, 9.618], [-1.601, -8.091, 9.618], [-2.944, -1.383, 10.608], [-2.943, -5.855, 10.612], [-0.205, -0.854, 10.613], [-0.205, -5.327, 10.61], [-1.816, -4.477, 11.418], [-1.816, -0.011, 11.416], [-4.553, -2.232, 11.416], [-4.554, -6.698, 11.417], [-0.677, -3.098, 12.17], [-0.704, -7.539, 12.158], [-3.412, -3.607, 12.173], [-3.44, -8.113, 12.161], [-4.798, -1.394, 13.216], [-4.792, -5.84, 13.209], [-2.056, -0.871, 13.208], [-2.062, -5.316, 13.217], [-3.693, -4.441, 14.035], [-3.674, -8.924, 14.004], [-0.954, -2.267, 14.032], [-0.934, -6.733, 14.001], [-2.507, -3.116, 14.855], [-2.523, -7.535, 14.741], [-5.249, -3.596, 14.851], [-5.266, -8.125, 14.741], [-5.38, -5.203, 16.409], [-5.379, -1.809, 16.568], [-5.581, -7.907, 16.899], [-8.107, -4.901, 16.569], [-8.132, -1.499, 16.399], [-8.319, -7.745, 16.899], [-6.861, -6.251, 18.777], [-6.808, -3.338, 18.64], [-6.881, -0.456, 18.794], [-4.139, -6.255, 18.798], [-4.07, -3.371, 18.638], [-4.126, -0.458, 18.776], [-5.482, -4.846, 20.861], [-5.482, -1.864, 20.861], [-5.482, -7.829, 20.861], [-8.221, -4.846, 20.861], [-8.221, -1.864, 20.861], [-8.221, -7.829, 20.861], [-6.852, -6.338, 22.898], [-6.852, -3.356, 22.898], [-6.852, -0.373, 22.898], [-4.114, -6.338, 22.898], [-4.114, -3.356, 22.898], [-4.114, -0.373, 22.898]]}, "structure_relaxed_by_DFT": {"cell_angstrom": [[-5.476, 0.0, 0.0], [0.0, -8.946, 0.0], [0.0, 0.0, 28.398]], "elements": ["O", "O", "O", "O", "Ir", "Ir", "Ir", "Ir", "O", "O", "O", "O", "O", "O", "O", "O", "Ir", "Ir", "Ir", "Ir", "O", "O", "O", "O", "O", "O", "O", "O", "Ir", "Ir", "Ir", "Ir", "O", "O", "O", "O", "O", "O", "O", "O", "Ir", "Ir", "Ir", "Ir", "O", "O", "O", "O", "Ag", "Ag", "Ag", "Ag", "Ag", "Ag", "Ag", "Ag", "Ag", "Ag", "Ag", "Ag", "Ag", "Ag", "Ag", "Ag", "Ag", "Ag", "Ag", "Ag", "Ag", "Ag", "Ag", "Ag"], "positions_angstrom": [[-4.79, -1.358, 5.5], [-4.79, -5.831, 5.5], [-2.052, -0.879, 5.5], [-2.052, -5.352, 5.5], [-3.577, -4.578, 6.265], [-3.577, -0.105, 6.265], [-0.839, -2.132, 6.265], [-0.839, -6.605, 6.265], [-2.476, -3.113, 7.021], [-2.476, -7.586, 7.021], [-5.214, -3.597, 7.021], [-5.214, -8.07, 7.021], [-1.123, -1.388, 8.056], [-1.123, -5.862, 8.056], [-3.861, -0.848, 8.056], [-3.861, -5.322, 8.056], [-5.468, -4.452, 8.81], [-5.468, -8.925, 8.81], [-2.73, -2.258, 8.81], [-2.73, -6.731, 8.81], [-4.339, -3.092, 9.618], [-4.339, -7.565, 9.618], [-1.601, -3.618, 9.618], [-1.601, -8.091, 9.618], [-2.934, -1.404, 10.605], [-2.934, -5.873, 10.608], [-0.195, -0.839, 10.608], [-0.196, -5.308, 10.605], [-1.818, -4.479, 11.407], [-1.819, -0.015, 11.405], [-4.556, -2.233, 11.407], [-4.556, -6.698, 11.405], [-0.704, -3.078, 12.151], [-0.732, -7.517, 12.137], [-3.441, -3.635, 12.151], [-3.471, -8.143, 12.136], [-4.782, -1.41, 13.205], [-4.78, -5.851, 13.197], [-2.042, -0.864, 13.197], [-2.045, -5.305, 13.204], [-3.674, -4.434, 13.999], [-3.657, -8.926, 13.965], [-0.935, -2.28, 14.0], [-0.92, -6.736, 13.962], [-2.494, -3.111, 14.788], [-2.51, -7.555, 14.669], [-5.233, -3.605, 14.784], [-5.248, -8.106, 14.67], [-5.445, -5.088, 16.454], [-5.424, -1.757, 16.558], [-5.474, -7.852, 16.826], [-8.16, -4.953, 16.56], [-8.185, -1.611, 16.442], [-8.212, -7.804, 16.828], [-6.817, -6.266, 18.715], [-6.81, -3.357, 18.569], [-6.83, -0.452, 18.699], [-4.092, -6.257, 18.699], [-4.072, -3.35, 18.57], [-4.079, -0.444, 18.713], [-5.467, -4.844, 20.746], [-5.467, -1.862, 20.746], [-5.467, -7.826, 20.746], [-8.205, -4.844, 20.746], [-8.205, -1.862, 20.746], [-8.205, -7.826, 20.746], [-6.836, -6.335, 22.784], [-6.836, -3.353, 22.784], [-6.836, -0.371, 22.784], [-4.098, -6.335, 22.784], [-4.098, -3.353, 22.784], [-4.098, -0.371, 22.784]]}, "run_times": ["search of a film's placings with PET-MAD (72 atoms): 45 s on 16 vCPUs (AMD EPYC).", "r²SCAN+rVV10 relaxation of a slab, 5 runs (24 to 72 atoms): 27 to 171 s each on 16 vCPUs (AMD EPYC, Intel Xeon)."]}